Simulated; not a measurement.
{"formula": "Ca2BiZrO6", "space_group": "R3", "property": "Bader charges", "method": {"name": "r²SCAN, with Bader's analysis of the density", "program": "our DFT code", "known_error": "In our tests on over 100 crystals, our DFT code's and VASP's mean charges of an element differed by 0.01 e in the median, and by about 0.3 e at most, in perchlorates, where our DFT code's match a calculation with all the electrons."}, "notes": ["A Bader charge is not an oxidation state: in a salt it's usually smaller, and in an alloy it also counts how the atoms share the space.", "Our own script averages the atoms' charges, and gives any maximum of the density on a bond between two like atoms of a non-metal or metalloid to those atoms.", "The values leave out spin–orbit coupling.", "The remaining notes are on the crystal's structure and ground state.", "r²SCAN can choose the wrong magnetic order, or give one to a crystal that really has none."], "caution": "The crystal's structure or ground state is in some doubt; see the notes after the results.", "structure": {"cell": {"a": 5.75, "c": 14.775}, "sites": [["Ca", "3a", 0, 0, 0], ["Ca", "3a", 0, 0, 0.4982], ["Bi", "3a", 0, 0, 0.2203], ["Zr", "3a", 0, 0, 0.7187], ["O", "9b", 0.0596, 0.7178, 0.7833], ["O", "9b", 0.0677, 0.3693, 0.2874]], "relaxed_in": "r²SCAN", "starting_structure": "a calculated one from the Alexandria database"}, "values": {"mean_charges_e": {"Ca": 1.6, "Bi": 2.16, "Zr": 2.63, "O": -1.33}, "mean_basin_volumes_Å3": {"Ca": 12.1, "Bi": 15.8, "Zr": 10.4, "O": 15.1}}, "ground_state": {"method": "r²SCAN", "program": "our DFT code", "energy_above_hull_meV_per_atom": 67, "magnetic_order": "antiferromagnetic"}, "notes_on_the_results": {"notes": ["The remaining notes are on the crystal's structure and ground state.", "Each spin is spread over several atoms or lies between them. The spin density's absolute value adds up to 0.93 μB per formula unit, and the moments within atomic spheres, without their signs, to 0.72. The state that counts as parallel spins has a net moment of 0.92 μB per formula unit.", "In r²SCAN, a gap as narrow as this crystal's is often half the real one, or less.", "By the formula's charges, its Bi has a partly filled s shell, so in the real crystal those ions may split into two valences, and have no moments. In our tests the lowest forms of BaBiO₃, SrBiO₃ and BiO₂ had two Bi sites and no moments."]}, "run_times": {"this_property": ["Our DFT code, r²SCAN single point with Bader charges (20 atoms, 392 k-points, spin-polarised): 5.3 min on 4 vCPUs (Intel Xeon)."]}}